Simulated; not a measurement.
{"formula": "ScTaRuIr", "space_group": "F-43m", "property": "optical response and colour of a metal", "method": {"name": "r²SCAN", "program": "dft", "known_error": "In our tests on 21 metals, its reflectance near 633 nm missed the measured one by 4 percentage points in the median, but by 19 to 28 in copper, TiN and AuAl₂, and in an earlier test by 38 in VN."}, "notes": ["The spectrum is that of independent particles, without local fields or spin–orbit coupling. The free electrons' damping isn't calculated, but taken as 0.1 eV. The transitions between bands are smeared by 0.1 eV, and their lifetimes, which would smooth peaks and dips, are left out.", "A reflectance is a flat surface's at normal incidence, and the colour is that of its mirror reflection in daylight. They and ε are means over polarisations. The film is free-standing and has that mean ε, and the sunlight is AM1.5G. The sphere is far smaller than the wavelength, and a value for a range is a mean over photon energy. The dip is the lowest clear local minimum from 390 to 750 nm, and its place is only rough.", "These are the figures of the magnetic order that is given, and can change much with that order. The plasma energy and colour can be far off if the moments are false.", "The lowest plasmon is taken as the first energy at which ε₁ rises through zero with an ε₂ under 2, or under 5 if that zero is sharp. The strongest peak of energy loss can lie far higher. Over 8 eV ε₁ often grazes zero, so the plasmon can be many eV wide, and another zero could have counted. Its energy hasn't been tested against measurement.", "The remaining notes are on the crystal's structure and ground state.", "The magnetic orders were compared without spin–orbit coupling, which is strong on Ru, and can change which is lowest."], "caution": "The crystal's structure or ground state is in some doubt; see the notes after the results.", "structure": {"cell": {"a": 6.365}, "sites": [["Sc", "4a", 0, 0, 0], ["Ta", "4b", 0.5, 0.5, 0.5], ["Ru", "4c", 0.25, 0.25, 0.25], ["Ir", "4d", 0.75, 0.75, 0.75]], "relaxed_in": "r²SCAN", "starting_structure": "a calculated one from the Alexandria database"}, "values": {"unscreened_plasma_energy_of_free_electrons_eV": 4.85, "lowest_plasmon_eV": 14.22, "interband_onset_eV": null, "reflectance_percent": {"450 nm": 47, "550 nm": 46, "633 nm": 47, "650 nm": 47}, "permittivity_at_633_nm": {"ε1": 7.5, "ε2": 18}, "dip_in_reflectance": {"wavelength_nm": 720, "reflectance_percent": 45}, "interband_ε2": {"0.5 eV": 81, "0.75 eV": 28, "1 eV": 18, "1.25 eV": 17, "1.5 eV": 16, "2 eV": 17, "3 eV": 20, "5 eV": 15}, "colour_CIELAB": {"L*": 74, "a*": 1, "b*": -1, "C*": 1}, "sunlight_absorbed_by_an_opaque_piece_percent": 46, "daylight_through_a_10_nm_film_percent": 25, "absorption_of_a_small_sphere_in_water_um2_per_um3": {"400 to 700 nm": 10, "700 to 1350 nm": 7.1}, "mean_interband_ε2_from_800_to_2500_nm": 27}, "ground_state": {"method": "r²SCAN", "program": "dft", "energy_above_hull_meV_per_atom": 88, "magnetic_order": "ferromagnetic", "kind_of_order_is_decided_in_this_method": false}, "notes_on_the_results": {"notes": ["The mean ε₁ first rises through zero at 1.39 eV, but with an ε₂ of 17 that is too damped to count as a plasmon. The lowest zero that is sharp, or has little loss, is the plasmon at 14.22 eV.", "Up to 8 eV, the mean ε₂ of the transitions between bands has a local peak of 22 at 3.8 eV. It is already over 1 at 0.3 eV, the lowest energy that is looked at, so no onset is given. A clear window, in which it stays under 1 just above the plasmon, is looked for only where the plasmon lies under 5 eV.", "The absorption of a small sphere of it in water has no strong, clear peak between 0.5 and 5 eV, but rises to 35 μm² per μm³ by 5 eV. The sphere's plasmon needs ε₁ near −3.5 and a small ε₂.", "The remaining notes are on the crystal's structure and ground state.", "The magnetic order is undecided, since the lowest states are too close to rank with confidence. DFT often gives a metal weak moments that the real one lacks, so this one's may not be real."]}, "run_times": {"this_property": ["r²SCAN single point with independent-particle optics (4 atoms, 3,456 k-points, 72 bands, k·p interpolation between the k-points, spin-polarised): 2.2 min on 4 vCPUs (Intel Xeon)."]}}